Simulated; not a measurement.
{"film": "amorphous In–Sn–Zn oxide (In:Sn:Zn = 3:1:2)", "atoms_in_a_cell": {"In": 30, "Sn": 10, "Zn": 20, "O": 85}, "method": "Plane-wave PAW calculations in our DFT code, on periodic amorphous cells of 52 to 72 metal atoms, which a learned potential quenched and r²SCAN relaxed. The other methods are single points there, and the nuclei are at rest. DD-PBE0 has 1/ε∞ of exact exchange, and HISS is a double range-separated hybrid. DD-RSH-CAM has Thomas and Fermi's range here, counting any filled outer d shells, which isn't fitted to ε(q) as the published method's is. In the gaps that share is 0.251 and that range 1.28 Å⁻¹, while for ε∞ DD-PBE0's share is 1.11 over r²SCAN's ε∞ of the cell. The structures are from the one k-point (¼, ¼, ¼), and the levels and masses from a 2×2×2 mesh that includes Γ. Permittivities are by perturbation theory, with the field on a shifted 2×2×2 mesh in r²SCAN, and at that one k-point in DD-PBE0, which lowered a hybrid's ε∞ by 1% in a cell of InGaZnO₄. The middle of the smooth cutoff is at 540 eV, or 510 in the hybrids and 570 in TASK, and the ageing's trials were at 330.", "film's_making": "The film is modelled by 6 cubic and periodic cells of 145 atoms, with no surface and no hydrogen of their own. They're fully oxidised (In at +3, Sn at +4, Zn at +2), so no cation dopes them, and they have no carriers. A learned potential cooled each from a melt, at 30 K/ps from 1,900 to 700 K, at no pressure. Its cations began mixed at random, and cells so small can't show whether they would separate. r²SCAN relaxed the cells to zero pressure, though a cube keeps a shear stress, mostly of 1 to 2 GPa, and aged them: it put a vacancy (neutral, and +2) or a proton at each O, or a hydride beside each metal atom, relaxed, undid that and relaxed again, and kept forms that were over 0.04 eV lower with no O–O or metal–metal bond. A wider search can still find lower ones. A sputtered or ALD film isn't made so, and its structure may differ.", "definitions": "The gap is from the highest filled level to the lowest empty one. The former is a localised tail state, so it isn't a Tauc gap. An edge's zero is the electrostatic potential within 0.5 Å of the O nuclei, less the free atom's, as a mean. It depends on the PAW datasets, so only changes between films in one method mean anything. Those aren't band offsets, since the zero moves with O's neighbours, as a core level does. The mass is the mean of three at the conduction band's minimum, with no carriers. The ions' part is harmonic and at fixed strain, and one soft mode can raise it greatly, so a film's is its cells' median. A metal atom is bonded to each O within 2.65 Å for In, 2.6 Å for Sn and 2.5 Å for Zn. The number of atoms that a state is spread over is the inverse of the sum of their shares' squares. Bragg strength is the mean of the three largest |⟨exp(ik·r)⟩|², and crystal-like atoms are counted by Steinhardt's q₆, each for the more ordered of the cations and the anions. A cell that passed 0.35 or 25% was dropped.", "known_errors": "The following tests are of the same methods in amorphous In–Ga–Zn oxides, and not in this film. In one cell of InGaZnO₄, Γ alone gave gaps within 0.05 eV (1.1%) of this mesh's in r²SCAN, TASK, HSE06, PBE0, DD-RSH-CAM and G₀W₀, and finer meshes raised r²SCAN's ε∞ by 0.4%. G₀W₀'s gap there, at Γ, was 21% wider from HSE06 than from r²SCAN. Before any ageing, eight cells of InGaZnO₄ that were three times as large had mean gaps at Γ 11 ± 4% narrower in r²SCAN and 7 ± 2% in HSE06 than eight of 168 atoms (with standard errors). So the gap isn't converged in size, probably since a larger cell holds a deeper tail state. In r²SCAN those cells were 1.3 ± 0.8% denser, and their mean bonds 0.1 to 0.2% longer. For ten cells drawn at random across the films, r²SCAN in VASP (at 600 eV, with its own PAW datasets) gave gaps at Γ 1.2 to 2.7% narrower than our DFT code's, and pressures of 0.8 to 1.1 GPa, which our DFT code's stiffnesses turn into 0.8 to 1.2% more volume. With harder datasets, at 750 eV and Γ alone, one of them had −0.6 GPa.", "lab_check": "Measured amorphous oxides with Sn, Si or Mg were compared with the nearest of our films, or with a mean of two. Films with W, Al, Hf or any other added cation weren't checked, nor were any masses, edges or permittivities. Four densities, of In–Si and In–Sn oxides, were 7.2% off in r²SCAN (root mean square), and their changes by 60% of the measured ones, which misses our bars of 5 and 50%. In–Si's three were 5 to 9% too high and In–Sn's 4% too low, but they were measured in different ways. With no bar set, ours were 16 and 21% denser than an ALD Sn–Zn oxide and SnO₂ from solution. The peaks of nine In–O, Sn–O and Zn–O bond lengths were 0.8% off (root mean square), within our bar of 2%. Against six measured gaps of oxides with Sn or Mg, HSE06's were 17 to 45% too narrow (31% on average), which misses our bar of 15%, r²SCAN's 63% and TASK's 36%, while DD-RSH-CAM's were on average 18% too wide. HISS's and DD-PBE0's were 12 and 15% off, either way (root mean squares). No method gave the changes from film to film better than guessing none, though the papers' ways of reading a gap differ by about as much as their films do. A measured gap is an extrapolated onset, which leaves out the tail states that set these.", "network_in_r²SCAN": {"percent_of_atoms_by_their_number_of_bonds": {"In": {"4": 2, "5": 36, "6": 60, "7": 2}, "Sn": {"5": 18, "6": 82}, "Zn": {"3": 3, "4": 61, "5": 33, "6": 2}, "O": {"3": 32, "4": 67, "5": 1}}, "bonds'_quartiles_Å": {"In–O": [2.112, 2.171, 2.242], "Sn–O": [2.031, 2.067, 2.123], "Zn–O": [1.956, 2.006, 2.08]}, "percent_of_linked_polyhedra_that_share": {"a corner": 72, "an edge": 28, "a face": 1}, "radius_of_a_cell's_widest_void_to_the_nuclei_Å": 2.4, "Bragg_strength": 0.24, "percent_of_crystal-like_atoms": 10, "mean_Bader_charges_e": {"In": 1.94, "Sn": 2.52, "Zn": 1.31, "O": -1.29}}, "edge_states_in_HSE06": {"highest_filled": {"atoms_that_it_is_spread_over": 12, "percent_on": {"In": 3, "Sn": 1, "Zn": 11, "O": 85}}, "lowest_empty": {"atoms_that_it_is_spread_over": 133, "percent_on": {"In": 28, "Sn": 8, "Zn": 12, "O": 51}}}, "warnings_on_these_values": ["permittivities: soft_polar_mode (in 6 of 6 cells)", "DD-PBE0's ε∞: coarse_field_mesh (in 6 of 6 cells)"], "values": {"gap, in eV": {"mean": {"r²SCAN": 1.03, "TASK": 1.89, "HSE06": 2.09, "HISS": 3.0, "DD-PBE0": 2.79, "DD-RSH-CAM": 3.58}, "standard_deviation_over_cells": {"r²SCAN": 0.06, "TASK": 0.07, "HSE06": 0.06, "HISS": 0.07, "DD-PBE0": 0.06, "DD-RSH-CAM": 0.06}}, "valence edge against a reference at the O atoms, in eV": {"mean": {"r²SCAN": -10.21, "TASK": -10.71, "HSE06": -11.02, "HISS": -12.04, "DD-PBE0": -11.44, "DD-RSH-CAM": -12.26}, "standard_deviation_over_cells": {"r²SCAN": 0.07, "TASK": 0.08, "HSE06": 0.06, "HISS": 0.08, "DD-PBE0": 0.06, "DD-RSH-CAM": 0.07}}, "conduction edge against a reference at the O atoms, in eV": {"mean": {"r²SCAN": -9.18, "TASK": -8.82, "HSE06": -8.93, "HISS": -9.04, "DD-PBE0": -8.65, "DD-RSH-CAM": -8.68}, "standard_deviation_over_cells": {"r²SCAN": 0.01, "TASK": 0.02, "HSE06": 0.01, "HISS": 0.01, "DD-PBE0": 0.01, "DD-RSH-CAM": 0.01}}, "electron's effective mass, in m₀": {"mean": {"r²SCAN": 0.201, "TASK": 0.252, "HSE06": 0.226}, "standard_deviation_over_cells": {"r²SCAN": 0.001, "TASK": 0.001, "HSE06": 0.001}}, "optical permittivity ε∞": {"mean": {"r²SCAN": 4.46, "DD-PBE0": 3.98}, "standard_deviation_over_cells": {"r²SCAN": 0.03, "DD-PBE0": 0.02}}, "ions' part of the static permittivity": {"median": {"r²SCAN": 10.7}, "standard_deviation_over_cells": {"r²SCAN": 0.6}}, "density, in g/cm³": {"mean": {"r²SCAN": 6.55}, "standard_deviation_over_cells": {"r²SCAN": 0.04}}, "mean In–O bond, in Å": {"mean": {"r²SCAN": 2.19}, "standard_deviation_over_cells": {"r²SCAN": 0.006}}, "mean Sn–O bond, in Å": {"mean": {"r²SCAN": 2.082}, "standard_deviation_over_cells": {"r²SCAN": 0.007}}, "mean Zn–O bond, in Å": {"mean": {"r²SCAN": 2.032}, "standard_deviation_over_cells": {"r²SCAN": 0.018}}, "mean number of bonds of In": {"mean": {"r²SCAN": 5.63}, "standard_deviation_over_cells": {"r²SCAN": 0.09}}, "mean number of bonds of Sn": {"mean": {"r²SCAN": 5.82}, "standard_deviation_over_cells": {"r²SCAN": 0.12}}, "mean number of bonds of Zn": {"mean": {"r²SCAN": 4.35}, "standard_deviation_over_cells": {"r²SCAN": 0.18}}, "mean number of bonds of O": {"mean": {"r²SCAN": 3.69}, "standard_deviation_over_cells": {"r²SCAN": 0.03}}}, "ageing_in_r²SCAN": {"trials": 2629, "distinct_lower_forms_found,_summed_over_their_rounds": 8, "lower_forms_taken": 4, "each_cell's_fall_in_energy_eV": [0.0, 0.0, 0.0, 0.44, 0.05, 0.0], "like_trials_afterwards_at_random_sites": 144, "falls_of_over_0.04_eV_in_those": []}, "note_on_the_runs": "A run of the ageing, or of its test, holds up to about 50 relaxations, of which only the longest gives the steps and atoms below. A figure in a warning there is one run's.", "run_times": ["anneals by molecular dynamics, and relaxations with a learned potential, and not DFT, 3 runs (145 atoms): 66 to 421 s each on one shared H100.", "r²SCAN relaxation of the atoms and the volume, in our DFT code, 10 runs (145 atoms): 25 to 72 s each on 16 vCPUs (AMD EPYC, Intel Xeon).", "rough r²SCAN relaxations that age the cell, in our DFT code, 876 runs (144 to 146 atoms): 73 to 2,976 s each on 8 vCPUs (AMD EPYC, Intel Xeon).", "rough r²SCAN relaxations that age the cell, in our DFT code (146 atoms): 1,521 s on 4 vCPUs (Intel Xeon).", "permittivities by perturbation theory, in r²SCAN and then DD-PBE0, in our DFT code, 6 runs (145 atoms): 63 to 78 s each on one H100.", "single points in r²SCAN, TASK, HSE06, HISS, DD-PBE0, DD-RSH-CAM, with the search for lower states, in our DFT code, 6 runs (145 atoms): 140 to 168 s each on one H100.", "effective masses by perturbation theory, in r²SCAN, TASK and HSE06, in our DFT code, 6 runs (145 atoms): 20 to 30 s each on one H100.", "r²SCAN relaxations that test the cell's ageing, in our DFT code, 6 runs (144 to 146 atoms): 1,989 to 3,629 s each on 16 vCPUs (Intel Xeon).", "r²SCAN relaxations of the ageing's lower forms, in our DFT code, 4 runs (145 atoms): 37 to 92 s each on 16 vCPUs (AMD EPYC, Intel Xeon)."]}